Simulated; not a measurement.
{"formula": "SrAuIn2", "space_group": "P2_1/m", "property": "orbital make-up of the electronic states", "method": {"name": "r²SCAN, with Löwdin's projections of the states", "program": "our DFT code", "known_error": "In our tests on 61 crystals, our DFT code and VASP agreed within 0.05 eV on a centre and 1 point on a share nine times in ten, but another choice of orbitals often changes a share by 10 to 60% of itself, and typically moves a centre by 0.1 eV, or by 0.3 for an early metal's d and 0.7 for a metal's p."}, "notes": ["Our DFT code projects the states on free atoms' orbitals, made orthogonal by Löwdin's method, and our own script averages over energy, so counts and shares are approximate.", "A shell's centre is the mean energy of the middle 80% of its filled states, over all its element's atoms, and its marks are the means around their 10% and 90% points. Its count includes its share of the bonds, so a formally empty shell has one too.", "Energies are from the Fermi level, and states are counted down to −12 eV, or −17 for In 5s and In 5p. A shell may have gaps between its marks, so its centre is a mean and needn't be a level. Weight in a distant band can pull a mark far out, and the centre too.", "Densities of states are of both spins, and are converged to about 5%, except beside narrow peaks and in dips. Those at the Fermi level are averaged over about 0.1 eV, so beside a steep edge they take in its tail.", "The rest of the states lies in shells that aren't named, such as most elements' outer s, or in no orbital, as between the atoms. Most metals' empty p shells aren't projected on, so their neighbours' counts and shares take in part of that weight.", "The empty d shell of Sr is projected on for the shares, and not for the counts.", "The d shell of Sr is wide enough to take in part of the neighbours' states, so its weight at the Fermi level can be too high.", "These states are calculated without spin–orbit coupling, which would split Au 5d and In 5p."], "caution": "The crystal's structure or ground state is in some doubt; see the notes after the results.", "structure": {"cell": {"a": 5.405, "b": 4.916, "c": 8.364, "beta": 96.2}, "sites": [["Sr", "2e", 0.0232, 0.25, 0.197], ["Au", "2e", 0.1837, 0.25, 0.6064], ["In", "2e", 0.486, 0.25, 0.9052], ["In", "2e", 0.6728, 0.25, 0.5551]], "relaxed_in": "r²SCAN", "starting_structure": "a calculated one from the Alexandria database"}, "values": {"filled_shells": {"Au 5d": {"electrons_per_atom": 9.7, "centre_eV": -4.9, "lower_mark_eV": -5.8, "upper_mark_eV": -4.0}, "In 5s": {"electrons_per_atom": 1.3, "centre_eV": -5.57, "lower_mark_eV": -8.1, "upper_mark_eV": -1.7}, "In 5p": {"electrons_per_atom": 2.5, "centre_eV": -2.45, "lower_mark_eV": -6.3, "upper_mark_eV": -0.3}}, "states_at_the_fermi_level_per_eV_per_atom": 0.38, "mean_states_per_eV_per_atom_in_ranges_from_the_fermi_level": {"−1.5 to 0 eV": 0.49, "−0.3 to 0 eV": 0.49, "0 to 0.3 eV": 0.31, "0 to 1.5 eV": 0.35}, "shares_at_the_fermi_level_percent": {"In 5p": 56, "Sr 4d": 27, "In 5s": 5, "Au 5d": 5, "the rest": 8}, "states_at_the_fermi_level_per_eV_per_atom_of_its_element": {"Sr 4d": 0.41, "Au 5d": 0.073, "In 5s": 0.037, "In 5p": 0.43}}, "ground_state": {"method": "r²SCAN", "program": "our DFT code", "energy_above_hull_meV_per_atom": 77, "magnetic_order": "none"}, "notes_on_the_results": {"notes": ["Within 1.5 eV of the Fermi level the density of states, per eV and atom and averaged over about 0.1 eV, is highest (0.59) at −0.95 eV. It stays above half of that from −1.88 to +0.18 eV, which reaches beyond those 1.5 eV. Within 1.5 eV of the Fermi level it is lowest (0.24) at +0.60 eV.", "The remaining notes are on the crystal's structure and ground state.", "Another structure of this formula, one built by analogy with a form of CaAuIn₂, in space group Cmcm, lies 71 meV per atom below the crystal."]}, "run_times": {"this_property": ["Our DFT code, r²SCAN single point with density of states, 2 runs (8 atoms, 245 k-points, 1,344-point k-mesh for the density of states): 37 to 44 s each on 16 vCPUs (Intel Xeon).", "Of these, the runs added for the analysis of the shells (methods run: r²SCAN) used 9.9 vCPU-minutes.", "Of these, the runs added for the analysis of the Fermi level (methods run: r²SCAN) used 12 vCPU-minutes.", "A calculation may also rest on runs that weren't added for it."]}}